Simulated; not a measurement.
{"subject": "2H-WS₂ with Br on 1.56% of the S sites (5.7×10²⁰ cm⁻³)", "series": ["Dopants on 1.56% of the S sites of 2H-WS₂ (5.7×10²⁰ cm⁻³)", "Br on S in 2H-WS₂"], "host": {"name": "2H-WS₂", "space_group": "P6_3/mmc", "conventional_vectors_ang": {"a": [3.17, 0.0, 0.0], "b": [-1.585, 2.746, 0.0], "c": [0.0, 0.0, 12.494]}, "about": "Its lattice was relaxed beforehand in our DFT code, with r²SCAN+rVV10. It's the bulk layered crystal, and not a monolayer. Where the cell has several layers, only one holds a dopant.", "conduction_edge_at": "0.53 of the way from Γ to K", "valence_edge_at": "Γ"}, "cell": {"about": "One neutral dopant in a periodic cell with the undoped lattice, so the dopants form an ordered array, all of them substitutional, with no pairs, clusters or compensating defects. It doesn't show whether so much can be dissolved, or how much of it would be active in a real sample. In particular, one neutral dopant can't form a negative DX centre by taking another's electron.", "formula": "W32S63Br", "nearest_dopants_apart_ang": 12.5, "vectors_ang": [[0.0, 0.0, 12.494], [6.341, 10.983, 0.0], [-6.341, 10.983, 0.0]]}, "structure": {"method": "r²SCAN+rVV10 in VASP 6.6.1 (our patched build), on a k-mesh of 3×3×3, through Γ, with our own optimiser. PBEsol first relaxed 6 starts with no symmetry in a cell of 72 atoms: the dopant on its site, with its neighbours moved out or in, with a bond broken in either of two ways, and shaken. r²SCAN+rVV10 then relaxed the lowest few there, each with the symmetry that it nearly had, and the best once more with no symmetry and a bond stretched. The lowest, and up to three others that might be lower at this concentration, were then relaxed in this cell. A form with less symmetry is taken only if it's lower by about 0.03 eV. In r²SCAN+rVV10, a dopant whose valence differs from the replaced atom's began with a moment, and unless one is given lost it, or was lower without it. A hybrid's own relaxation, which wasn't run, might trap a carrier that this leaves free.", "site": "S site, beside 3 W", "point_group": "3m", "keeps_the_site's_symmetry": true, "dopant's_move_ang": 0.27, "bonds_ang": ["W 2.625", "W 2.625", "W 2.625"], "the_replaced_atom's_bonds_ang": ["W 2.409", "W 2.409", "W 2.409"], "atoms_near_the_dopant_ang": ["Br 0.000 0.000 0.000", "W 0.000 1.878 1.834", "W 1.627 -0.939 1.834", "W -1.627 -0.939 1.834", "S -1.596 2.770 0.268", "S 1.600 -2.767 0.268", "S 1.596 2.770 0.268", "S 3.196 -0.003 0.268", "S -1.600 -2.767 0.268", "S -3.196 -0.003 0.268", "S 0.000 0.000 3.338", "S 0.000 1.835 -2.860", "S 1.589 -0.917 -2.860", "S -1.589 -0.917 -2.860", "W 3.160 1.824 1.841", "W -3.160 1.824 1.841", "W 0.000 -3.649 1.841"]}, "lattice_strain": {"method": "r²SCAN+rVV10 in VASP 6.6.1 (our patched build): the doped cell's stress, less the undoped cell's and corrected for the plane waves' cutoff and the forces left on its atoms, over the host's stiffness. This is the strain that would free the cell, to first order, averaged over the dopant's orientations. It includes the free carriers' own effect. The bands below are at the undoped lattice, and the gap's further change is the undoped host's under this strain, in r²SCAN+rVV10.", "known_error": "Against measured lattices, for 17 dopants in Si, Ge, diamond, GaAs, GaSb and two oxides, the median error in the strain over the dopants' density was 0.25 Å³, or 9%, with every sign right, which passed our check. In those oxides, Nb's in SrTiO₃ was 1% too large, and Sn's in In₂O₃ 37% too small. It has no layered host. ", "mean_linear_strain_percent": 0.058, "by_axis_percent": {"across c": 0.017, "along c": 0.141}, "linear_strain_over_the_dopants'_density_ang3": 1.01, "gap's_further_change_eV": 0.007}, "bands": {"method": "Each method is a self-consistent run in VASP 6.6.1 (our patched build) on the structure above, with a Gaussian smearing of 0.08 eV and no spin–orbit coupling. Our own script unfolds its orbitals by projecting them on the host's Bloch states. A doped cell's band edge is where most of the weight of the host's edge state has gone, so the dopant's own states may lie in the gap beyond it. Where the dopant splits degenerate states, an edge or valley is the mean of those that fold onto one k-point of the cell. Changes are from the same cell with no dopant, and an edge's own shift is against the mean potential at the cores of the host's atoms beyond the dopant's neighbours. A share on an atom is that of the weight within all the atoms' spheres. Carriers count as free where over half of their orbital (or 35%, if that gives a whole number of them) lies on the host's few states nearest the edge, or nearly all on its nearest dozen, and the edge itself holds some. Two filled orbitals that share one such state evenly count as one. The plane waves reach 330 eV, with the PAW files Br_GW, S_GW and W_sv. The undoped host's Fermi surface for that many carriers comes from fine k-meshes of its primitive cell, in the same method, at 0 K, and gives the rigid bands' values. The unfolded band's shift and slope at 4 pairs of k-points then give the values with the dopant, and those with the same carriers in a uniform background in its place. Those points lie away from the array's Bragg planes, on HSE06's surface for the nearest of 0.5, 1, 2 or 3 carriers in the cell. An ordered array also slows an orbital just by mixing in the host's states that it folds nearby, as a random alloy wouldn't. So the slope is divided by that which the same mixture of up to 14 of the nearest would have in the rigid bands. The Fermi level and the edges keep the array's repulsion between those states, except among nearly level ones, whose mean is taken. The optical mass is ne²/ε₀ωp², with ωp unscreened, so a measured plasma edge lies lower by about √ε∞. It has no enhancement by phonons. None of these functionals has the carriers' dynamical screening, which narrows a real doped crystal's gap, and only the hybrid has part of their exchange. The array folds host states near the conduction edge onto each other, and the dopant's self-consistent potential mixes them. The scattering potential is the root-mean-square matrix element between those that first become nearly level, about 0.01 eV from the edge and 1.14 Å⁻¹ apart, times the cell's volume. Where a second band is nearly level at the same wavevector, the mean includes the element with it too, which may be zero by symmetry. In the Born approximation the rate of scattering between them goes as its square. It isn't a mobility, and says nothing of scattering between other states. It's left out where the dopant mixes them strongly with further levels. Levels are from the doped cell's valence edge, and their ranges are over the k-points that were run. The dopant's own are the states with over a quarter of their weight on it, within the energies that were looked at. For these levels, an edge that isn't well defined is taken as the undoped cell's, aligned by the potential at the cores, or, in a cell with no free carriers or partly filled band, as its lowest empty level, if that is higher.", "known_error": "The masses missed our check against measured plasma energies: for 10 pairs of host and dopant, HSE06's median error was 32%, and the meta-GGAs' 19 to 34%. In HSE06, Mo in In₂O₃ got no mass, and counts as a miss. P in Ge was within 1%, Sn in In₂O₃ about 10% too light, C in GaAs 45% too heavy, and Nb in SrTiO₃ 65% too light. Two labs' masses for Al in ZnO themselves differ by a factor of 1.8. The rise of the absorption edge, or of the Fermi level over the valence edge, missed our check: for 10 donors in oxides and GaN, HSE06's was always above the measured one, by a median of 0.24 eV, or 82%, and the meta-GGAs' by 0.23 to 0.29 eV. It had the right order in 39 of the 41 pairs of one lab's samples that differ by over 0.05 eV. The gap's narrowing by carriers missed our check: for Si in β-Ga₂O₃ and Zn in GaAs, HSE06 gave only about 12% of that inferred from measurements, and the meta-GGAs about 5%. Which of a dopant's carriers are bound, and its own levels, weren't checked against measurements, and one dopant in a cell can't be a mixture of charge states. Mo on 6.25% of In₂O₃'s In sites has no free electrons here in HSE06, though measured Mo-doped films have 2 to 5×10²⁰ cm⁻³. In our tests on F in ZnO and Al in Si, a cutoff of 620 eV with finer grids moved the meta-GGAs' change of gap, Fermi level and mass by at most 1%. For Al in 54 atoms of Si, a finer k-mesh moved HSE06's by 3%, 1% and under 1%. The array's shape matters. For 147 dopants in two shapes of cell, scaled to one concentration, r²SCAN's change of gap differed by a median of 0.012 eV (28% of it), and for one in ten by over 0.04 eV, or more than its own size. Between two shapes of cell, for 120 donors and acceptors in r²SCAN, the dopant's effect on the Fermi level differed by a median of 0.006 eV (2% of its depth), and for one in ten by over 0.04 eV (9%). Its effect on the mass differed by under 4% of the mass for nine in ten. ", "r²SCAN, a meta-GGA": {"k_mesh": "4×4×4, shifted off Γ", "spin": "It was started with a moment, and the array's moments are all parallel. An edge's level is the two spins' mean.", "outcome": "Each dopant gives 1 free electron to the host's conduction band, or 5.7×10²⁰ cm⁻³.", "undoped_gap_eV": 1.149, "gap_change_eV": -0.073, "conduction_edge": {"shift_eV": -0.095, "weight_kept_percent": 84, "on_the_dopant_percent": 2.9, "split_in_the_majority_spin_between": [{"shift_eV": -0.164, "weight_percent": 29}, {"shift_eV": -0.066, "weight_percent": 55}], "minority_spin_over_majority_eV": 0.011}, "valence_edge": {"shift_eV": -0.022, "weight_kept_percent": 99, "on_the_dopant_percent": 0.2, "minority_spin_over_majority_eV": 0.003}, "next_valleys": [{"band": "conduction", "at": "0.25 of the way from K to H", "from_the_edge_when_undoped_eV": 0.168, "change_eV": 0.1}], "free_electrons": {"undoped_in_a_uniform_background": {"gap_change_eV": -0.002, "fermi_level_above_the_conduction_edge_eV": 0.135, "optical_mass_in_electron_masses": 0.6, "unscreened_plasma_energy_eV": 1.15}, "undoped_with_rigid_bands": {"fermi_level_above_the_conduction_edge_eV": 0.133, "optical_mass_in_electron_masses": 0.601, "optical_mass_by_axis": {"across c": 0.622, "along c": 0.563}, "unscreened_plasma_energy_eV": 1.15, "states_at_the_fermi_level_per_eV_cm3": 6.8e+21}, "rigid_bands'_change_with_spin_orbit_coupling": {"fermi_level's_depth_eV": -0.004, "optical_mass_percent": 5}}, "scattering_potential_for_electrons_eV_ang3": 56.0, "notes": ["We couldn't follow the unfolded band at the sampled k-points, where the dopant mixes strongly with it or another band crosses it, so it's given no Fermi level or mass."]}, "TASK, a meta-GGA made for band gaps": {"k_mesh": "4×4×4, shifted off Γ", "spin": "It was started with a moment, and the array's moments are all parallel. An edge's level is the two spins' mean.", "outcome": "The dopant mixes so strongly with the host's conduction band that its electrons are neither clearly free nor clearly bound, so they are given no number, Fermi level or mass.", "moment_bohr_magnetons": {"cell": 0.9, "in_the_dopant's_sphere": 0.04, "in_its_neighbours'": 0.6}, "undoped_gap_eV": 1.374, "conduction_edge": {"note": "It isn't well defined, since the dopant spreads its weight over levels that lie well apart.", "split_in_the_majority_spin_between": [{"shift_eV": -0.258, "weight_percent": 19}, {"shift_eV": -0.109, "weight_percent": 29}, {"shift_eV": -0.065, "weight_percent": 23}, {"shift_eV": 0.035, "weight_percent": 11}, {"shift_eV": 0.132, "weight_percent": 11}]}, "valence_edge": {"shift_eV": -0.021, "weight_kept_percent": 99, "on_the_dopant_percent": 0.1, "minority_spin_over_majority_eV": 0.022}, "next_valleys": [{"band": "conduction", "at": "0.25 of the way from K to H", "from_the_edge_when_undoped_eV": 0.022, "change_eV": null}], "impurity_bands_in_the_gap": [{"spin": "majority", "mean_eV": 1.28, "range_eV": [1.13, 1.4], "filled_percent": 65, "on_the_dopant_percent": 8, "on_its_neighbours_percent": 52, "can_hold_electrons": 1}], "energies_looked_at_eV": [-1.2, 2.7]}, "LAK, a meta-GGA made for gaps and bonding": {"k_mesh": "4×4×4, shifted off Γ", "spin": "It was started with a moment, and the array's moments are all parallel. An edge's level is the two spins' mean.", "outcome": "The dopant mixes so strongly with the host's conduction band that its electrons are neither clearly free nor clearly bound, so they are given no number, Fermi level or mass.", "moment_bohr_magnetons": {"cell": 0.86, "in_the_dopant's_sphere": 0.04, "in_its_neighbours'": 0.58}, "undoped_gap_eV": 1.193, "conduction_edge": {"note": "It isn't well defined, since the dopant spreads its weight over levels that lie well apart.", "split_in_the_majority_spin_between": [{"shift_eV": -0.227, "weight_percent": 22}, {"shift_eV": -0.108, "weight_percent": 30}, {"shift_eV": -0.057, "weight_percent": 24}, {"shift_eV": 0.123, "weight_percent": 11}]}, "valence_edge": {"shift_eV": -0.023, "weight_kept_percent": 99, "on_the_dopant_percent": 0.2, "minority_spin_over_majority_eV": 0.026}, "next_valleys": [{"band": "conduction", "at": "0.25 of the way from K to H", "from_the_edge_when_undoped_eV": 0.163, "change_eV": null}], "impurity_bands_in_the_gap": [{"spin": "majority", "mean_eV": 1.14, "range_eV": [0.98, 1.27], "filled_percent": 59, "on_the_dopant_percent": 8, "on_its_neighbours_percent": 52, "can_hold_electrons": 1}], "energies_looked_at_eV": [-1.1, 2.6]}, "no_result": {"HSE06": "It wasn't run in this cell."}}, "run_times": ["PBEsol relaxation of a doped cell in VASP, 6 runs (72 atoms): 529 to 1,080 s each on 8 vCPUs (AMD EPYC, Intel Xeon).", "r²SCAN+rVV10 relaxation of a doped cell in VASP, 5 runs (72 to 96 atoms): 1,120 to 7,659 s each on 32 vCPUs (AMD EPYC, Intel Xeon).", "r²SCAN bands of the doped cell in VASP, 2 runs (96 atoms): 1,581 to 3,672 s each on 32 vCPUs (AMD EPYC).", "r²SCAN+rVV10 stress of the doped cell in VASP (96 atoms): 5,785 s on 32 vCPUs (Intel Xeon).", "r²SCAN+rVV10 stress of the undoped cell in VASP (96 atoms): 2,133 s on 32 vCPUs (AMD EPYC).", "r²SCAN bands of the undoped cell in VASP (96 atoms): 1,037 s on 32 vCPUs (AMD EPYC).", "r²SCAN bands of the undoped cell with carriers in a uniform background in VASP (96 atoms): 1,630 s on 32 vCPUs (AMD EPYC).", "TASK bands of the doped cell in VASP (96 atoms): 2,413 s on 32 vCPUs (AMD EPYC).", "TASK bands of the undoped cell in VASP (96 atoms): 926 s on 32 vCPUs (AMD EPYC).", "LAK bands of the doped cell in VASP (96 atoms): 2,403 s on 32 vCPUs (AMD EPYC).", "LAK bands of the undoped cell in VASP (96 atoms): 1,209 s on 32 vCPUs (AMD EPYC).", "LAK bands of the undoped cell with carriers in a uniform background in VASP (96 atoms): 1,252 s on 32 vCPUs (Intel Xeon)."]}